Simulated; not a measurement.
{"formula": "MnFe2O4", "space_group": "Fd-3m", "property": "Raman spectrum", "method": {"name": "harmonic modes at Γ, from force constants by displacements in r²SCAN+U", "program": "The DFT code, with our own scripts for the modes and their symmetries", "known_error": "In our tests on 11 magnets with a gap, ten of them with a U, half of 62 measured Raman lines were met within 1.2%, and nine in ten within 3.8%."}, "notes": ["Only a few kinds of bond are examined in naming a mode's motion, so it may also stretch others.", "Scattering by magnons is left out.", "The remaining notes are on the crystal's structure and ground state.", "In our tests on oxides, the gap in r²SCAN with a U missed measured ones by 0.5 eV on average, and was about as often too wide as too narrow.", "r²SCAN+U can choose the wrong magnetic order, or give one to a crystal that really has none."], "structure": {"origin_choice": 2, "cell": {"a": 8.533}, "sites": [["Mn", "8a", 0.125, 0.125, 0.125], ["Fe", "16d", 0.5, 0.5, 0.5], ["O", "32e", 0.2613, 0.2613, 0.2613]], "relaxed_in": "r²SCAN+U (U = 1.7 eV on Mn and 2.5 eV on Fe)", "starting_structure": "a calculated one from the Materials Project"}, "values": {"lines_allowed_by_symmetry": 5, "strongest_line_cm-1": null, "strongest_line_percent_of_area": null, "strongest_line_efficiency_1e-9_per_cm_per_sr": null, "total_efficiency_1e-9_per_cm_per_sr": null, "lines": [{"frequency_cm-1": 192, "symmetry": "T2g", "kinetic_energy_and_motion": "Mn 90%"}, {"frequency_cm-1": 346, "symmetry": "Eg", "kinetic_energy_and_motion": "O 100%; stretches Fe–O"}, {"frequency_cm-1": 459, "symmetry": "T2g", "kinetic_energy_and_motion": "O 92%"}, {"frequency_cm-1": 561, "symmetry": "T2g", "kinetic_energy_and_motion": "O 98%; stretches Fe–O"}, {"frequency_cm-1": 633, "symmetry": "A1g", "kinetic_energy_and_motion": "O 100%; stretches Mn–O and Fe–O"}], "optical_modes_by_where_symmetry_allows_them": {"Raman": "A1g + Eg + 3T2g", "infrared": "4T1u", "neither Raman nor infrared": "2A2u + 2Eu + T1g + 2T2u"}}, "ground_state": {"method": "r²SCAN+U", "program": "dft", "energy_above_hull_meV_per_atom": 0, "magnetic_order": "ferrimagnetic"}, "notes_on_the_results": {"notes": ["The lines' areas aren't calculated. The DFT code gives a magnet's only in a GGA, and in PBEsol without a U this one has no gap, or almost none.", "A separate calculation of its harmonic spectrum, by frozen waves, found no imaginary mode at its own wavevectors."]}, "run_times": {"this_property": ["r²SCAN+U finite-difference Γ-point phonons with their ground state (14 atoms, 5×5×5 k-mesh, spin-polarised): 62 s on 16 vCPUs (AMD EPYC).", "PBEsol single point (14 atoms, 4×4×4 k-mesh, spin-polarised): 6 s on 4 vCPUs (AMD EPYC).", "Together these used 17 vCPU-minutes."]}}